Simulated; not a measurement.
{"formula": "K3ErY2Se6", "space_group": "C2/m", "property": "refractive index and optical absorption", "method": {"name": "r²SCAN+rVV10 by independent particles, moved to HSE06's gap, without excitons, local fields, phonons or spin–orbit coupling", "program": "our DFT code", "known_error": "We have no test with 4f electrons held in the core, and in our tests on 54 other crystals with direct gaps over 1.2 eV, it missed the refractive index measured below the gap by 3% on average."}, "notes": ["The 4f electrons of Er are held in the core, so every transition from or to them is missing, and the real crystal can absorb light below these onsets.", "The onsets share the error of HSE06's gap. In our tests on six semiconductors with 4f electrons in the core, HSE06's gap was narrower than the measured one, mostly an edge of absorption, by 0.35 eV on average and by up to 0.6.", "Coordinates of k are in the reciprocal axes of the conventional cell.", "The remaining notes are on the crystal's structure and ground state.", "Er is calculated as trivalent, with its 4f electrons held in the core, so their moment and levels are left out. Its PAW file is pslibrary's, regenerated with an added f projector that was set by agreement with VASP.", "The gap in r²SCAN+rVV10 is usually too narrow, but the 4f levels that are left out, above all Pr's and Tb's, can really lie inside a wide gap, and make the real one narrower still."], "values": {"refractive_index_at_long_wavelengths": 2.26, "electronic_permittivity": 5.12, "refractive_index_at_589_nm": 2.4, "refractive_index_at_589_nm_by_polarisation": {"perpendicular to the ab plane": 2.29, "along a": 2.45, "along b": 2.45}, "birefringence_at_long_wavelengths": 0.115, "birefringence_at_589_nm": 0.157, "abbe_number": 12, "onset_of_direct_absorption_at_1_per_μm_eV": 3.62, "onset_above_band_gap_eV": 0.86, "onset_of_direct_absorption_at_10_per_μm_eV": 3.7, "direct_absorption_at_589_nm_per_μm": 0, "efficiency_of_an_ideal_solar_cell_0.5_μm_thick_by_direct_absorption_percent": 0.6}, "structure": {"cell": {"a": 7.208, "b": 12.486, "c": 7.925, "beta": 107.65}, "sites": [["K", "2a", 0, 0, 0], ["K", "4g", 0, 0.3328, 0], ["Er", "2d", 0, 0.5, 0.5], ["Y", "4h", 0, 0.1666, 0.5], ["Se", "4i", 0.2386, 0, 0.7075], ["Se", "8j", 0.2343, 0.3347, 0.7072]], "relaxed_in": "r²SCAN+rVV10", "starting_structure": "a calculated one from the Alexandria database"}, "ground_state": {"method": "r²SCAN+rVV10", "program": "our DFT code", "energy_above_hull_meV_per_atom": 0, "magnetic_order_without_4f_moments": "none"}, "notes_on_the_results": {"notes": ["Every transition is moved up by 0.52 eV, which makes the least direct gap 3.30 eV, as in HSE06. The band gap in HSE06 is 2.76 eV, and without phonons nothing is absorbed between the two.", "The transition across r²SCAN+rVV10's least direct gap, at a point near k = (0, 0.85, 0), is forbidden or nearly so: its Kane energy 2|p|²/m is under 0.01 eV. The first transition at that point whose mean Kane energy is 1 eV or more lies 0.50 eV higher.", "Direct absorption that is under 1 per μm, but can still matter in a thick piece, begins at the least direct gap of 3.30 eV.", "The polarisations' onsets lie close together: their spread, from where one reaches 1 per μm to where all do, is 0.05 eV.", "Up to 10 eV, the mean ε₂, smoothed by 0.1 eV, has peaks of 9.3 at 4.1 eV, 8.0 at 6.5 eV and 7.9 at 7.6 eV.", "Sunlight (AM1.5G) offers 3.4 mA/cm² above the band gap of 2.76 eV, of which a film 500 nm thick on a mirror, with no reflection at its front, absorbs 0.3 by direct transitions. With only the radiative loss of a perfect absorber with that gap, a film's efficiency would be 0.6%. With so indirect a gap a real film also absorbs with a phonon's help, as silicon does, and could be far more efficient."]}, "run_times": {"this_property": ["Our DFT code, HSE06 single point with band energies (12 atoms, 30 k-points, bands at 6 k-points): 4.1 min on 16 vCPUs (Intel Xeon).", "Our DFT code, r²SCAN+rVV10 single point with independent-particle optics (12 atoms, 60 k-points, 30-point k-mesh for the optics, 154 bands, k·p interpolation between the k-points): 5.2 min on 4 vCPUs (Intel Xeon).", "Our DFT code, r²SCAN+rVV10 single point with independent-particle optics (12 atoms, 60 k-points, 1 k-point for the optics, 41 empty bands): 81 s on 4 vCPUs (Intel Xeon).", "Together these used 92 vCPU-minutes."]}}